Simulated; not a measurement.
{"series": "Substitutes for Si, and its vacancy, at the 30° Shockley partial (Si core) in 3C-SiC", "what_changes": "the defect", "about": "These values are gathered from the members' own records, and the series may have further members that aren't given here. A pair of members is compared in the methods that have both. The methods disagree on it if two put it in opposite orders, each by more than any stated margin, and it's otherwise too close to tell if one is within that margin. Signs are counted likewise. A percentage is null where the mean size is within the margin. Agreement between methods doesn't show that they're right.", "quantities": [{"quantity": "the binding energy at the best place found, with the Fermi level at mid-gap unless a note says otherwise, in eV (positive for attraction)", "methods_and_checks": ["Plane-wave PAW DFT, on periodic arrays of dislocations 1 to 4 nm apart. r²SCAN relaxed the structures, and the other methods are single points. This kind of calculation missed its small check against measurements. In Si, r²SCAN binds neutral O 44% and neutral B 90% more strongly than measured, and neutral Au 53% more weakly, though measurements average over sites. A weaker check of sites, mostly against images of nitride alloys, passed with 9 of 10: in eight cases in GaN, AlN and diamond (four from one experiment) r²SCAN puts the solute on the observed side of the core, as its size alone would, and in GaN it picks the dislocation that gathers more Al, but not the one that gathers more Mg. Binding energies in other hosts, and the charge levels, are unchecked."], "members": [{"member": "vacancy", "note": "Its charge is +2 at the core and +2 in the perfect crystal.", "r²SCAN": 1.96, "HSE06": 1.91, "dielectric-dependent r²SCAN hybrid": 2.05}, {"member": "Be", "note": "Its charge is 0 at the core and −1 in the perfect crystal.", "r²SCAN": 2.93, "HSE06": 3.16, "dielectric-dependent r²SCAN hybrid": 3.08}, {"member": "B", "note": "Its charge is +1 at the core and −1 in the perfect crystal.", "r²SCAN": 2.05, "HSE06": 2.28, "dielectric-dependent r²SCAN hybrid": 2.24}, {"member": "C", "r²SCAN": 1.64, "HSE06": 1.61, "dielectric-dependent r²SCAN hybrid": 1.69}, {"member": "N", "note": "Its charge is +1 at the core and +1 in the perfect crystal. The guest has left its site and is bonded to Si, as when it changes places with a neighbour, both at the core and in the perfect crystal.", "r²SCAN": 1.88, "HSE06": 1.85, "dielectric-dependent r²SCAN hybrid": 1.97}, {"member": "Mg", "note": "Its charge is 0 at the core and −1 in the perfect crystal. Its record lists doubts.", "r²SCAN": 2.34, "HSE06": 2.63, "dielectric-dependent r²SCAN hybrid": 2.52}, {"member": "Al", "note": "Its charge is +1 at the core and −1 in the perfect crystal.", "r²SCAN": 0.72, "HSE06": 1.0, "dielectric-dependent r²SCAN hybrid": 0.86}, {"member": "P", "note": "Its charge is +1 at the core and +1 in the perfect crystal.", "r²SCAN": 0.75, "HSE06": 0.72, "dielectric-dependent r²SCAN hybrid": 0.77}, {"member": "Sc", "note": "Its charge is +1 at the core and −1 in the perfect crystal.", "r²SCAN": 1.54, "HSE06": 1.79, "dielectric-dependent r²SCAN hybrid": 1.67}, {"member": "Ti", "r²SCAN": 0.64, "HSE06": 0.64, "dielectric-dependent r²SCAN hybrid": 0.66}, {"member": "V", "note": "Its charge is 0 at the core and +1 in the perfect crystal.", "r²SCAN": 0.46, "HSE06": 0.61, "dielectric-dependent r²SCAN hybrid": 0.69}, {"member": "Cr", "note": "Its charge is +1 at the core and 0 in the perfect crystal.", "r²SCAN": 0.07, "HSE06": 0.45, "dielectric-dependent r²SCAN hybrid": 0.33}, {"member": "Fe", "note": "Its charge is 0 at the core and −1 in the perfect crystal.", "r²SCAN": 1.53, "HSE06": 1.57, "dielectric-dependent r²SCAN hybrid": 1.51}, {"member": "Ni", "note": "Its charge is 0 at the core and −1 in the perfect crystal.", "r²SCAN": 2.15, "HSE06": 2.11, "dielectric-dependent r²SCAN hybrid": 1.97}, {"member": "Cu", "note": "Its record lists doubts.", "r²SCAN": 2.42, "HSE06": 2.67, "dielectric-dependent r²SCAN hybrid": 2.59}, {"member": "Ga", "note": "Its charge is +1 at the core and −1 in the perfect crystal. Its record lists doubts.", "r²SCAN": 0.97, "HSE06": 1.23, "dielectric-dependent r²SCAN hybrid": 1.1}, {"member": "Ge", "r²SCAN": 0.19, "HSE06": 0.2, "dielectric-dependent r²SCAN hybrid": 0.19}, {"member": "As", "note": "Its charge is +1 at the core and +1 in the perfect crystal.", "r²SCAN": 0.78, "HSE06": 0.74, "dielectric-dependent r²SCAN hybrid": 0.79}, {"member": "Nb", "note": "Its charge is +1 at the core and +1 in the perfect crystal.", "r²SCAN": 0.73, "HSE06": 0.71, "dielectric-dependent r²SCAN hybrid": 0.75}, {"member": "Mo", "note": "Its charge is +1 at the core and +1 in the perfect crystal.", "r²SCAN": 0.78, "HSE06": 0.75, "dielectric-dependent r²SCAN hybrid": 0.79}, {"member": "In", "note": "Its charge is +1 at the core and −1 in the perfect crystal. Its record lists doubts.", "r²SCAN": 0.93, "HSE06": 1.18, "dielectric-dependent r²SCAN hybrid": 1.05}, {"member": "Sn", "r²SCAN": 0.67, "HSE06": 0.66, "dielectric-dependent r²SCAN hybrid": 0.69}, {"member": "Ta", "note": "Its charge is +1 at the core and +1 in the perfect crystal.", "r²SCAN": 0.71, "HSE06": 0.72, "dielectric-dependent r²SCAN hybrid": 0.74}, {"member": "W", "note": "Its charge is +1 at the core and +1 in the perfect crystal.", "r²SCAN": 0.83, "HSE06": 0.81, "dielectric-dependent r²SCAN hybrid": 0.84}], "agreement": {"margin": 0.03, "all methods": {"on_each_member's_sign": {"agree": 24, "disagree": 0}, "on_each_pair's_order": {"agree": 252, "disagree": 7, "too_close_to_tell": 17}}, "HSE06 against r²SCAN": {"on_each_member's_sign": {"agree": 24, "disagree": 0}, "on_each_pair's_order": {"agree": 255, "disagree": 6, "too_close_to_tell": 15}, "mean_difference": 0.0971, "mean_absolute_difference_as_percent_of_the_mean_size": 9.9, "mean_absolute_difference_in_changes_between_members_as_percent_of_their_mean_size": 18.1}, "dielectric-dependent r²SCAN hybrid against r²SCAN": {"on_each_member's_sign": {"agree": 24, "disagree": 0}, "on_each_pair's_order": {"agree": 255, "disagree": 5, "too_close_to_tell": 16}, "mean_difference": 0.0779, "mean_absolute_difference_as_percent_of_the_mean_size": 7.7, "mean_absolute_difference_in_changes_between_members_as_percent_of_their_mean_size": 12.4}}}]}